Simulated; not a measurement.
{"formula": "YMgAuGa", "space_group": "F-43m", "property": "orbital make-up of the electronic states", "method": {"name": "r²SCAN, with Löwdin's projections of the states", "program": "our DFT code", "known_error": "In our tests on 61 crystals, our DFT code and VASP agreed within 0.05 eV on a centre and 1 point on a share nine times in ten, but another choice of orbitals often changes a share by 10 to 60% of itself, and typically moves a centre by 0.1 eV, or by 0.3 for an early metal's d and 0.7 for a metal's p."}, "notes": ["Our DFT code projects the states on free atoms' orbitals, made orthogonal by Löwdin's method, and our own script averages over energy, so counts and shares are approximate.", "A shell's centre is the mean energy of the middle 80% of its filled states, over all its element's atoms, and its marks are the means around their 10% and 90% points. Its count includes its share of the bonds, so a formally empty shell has one too.", "Energies are from the Fermi level, and states are counted down to −12 eV, or −17 for Y 4d, Ga 4s and Ga 4p. A shell may have gaps between its marks, so its centre is a mean and needn't be a level. Weight in a distant band can pull a mark far out, and the centre too.", "Densities of states are of both spins, and are converged to about 5%, except beside narrow peaks and in dips. Those at the Fermi level are averaged over about 0.1 eV, so beside a steep edge they take in its tail.", "The rest of the states lies in shells that aren't named, such as most elements' outer s, or in no orbital, as between the atoms. Most metals' empty p shells aren't projected on, so their neighbours' counts and shares take in part of that weight.", "The d shell of Y is wide enough to take in part of the neighbours' states, so its weight in the filled states and at the Fermi level can be too high.", "These states are calculated without spin–orbit coupling, which would split Au 5d."], "values": {"filled_shells": {"Y 4d": {"electrons_per_atom": 2.5, "centre_eV": -2.72, "lower_mark_eV": -6.1, "upper_mark_eV": -0.6}, "Au 5d": {"electrons_per_atom": 9.6, "centre_eV": -5.05, "lower_mark_eV": -5.5, "upper_mark_eV": -4.2}, "Ga 4s": {"electrons_per_atom": 1.4, "centre_eV": -6.43, "lower_mark_eV": -8.0, "upper_mark_eV": -3.1}, "Ga 4p": {"electrons_per_atom": 2.8, "centre_eV": -2.41, "lower_mark_eV": -5.6, "upper_mark_eV": -0.6}}, "states_at_the_fermi_level_per_eV_per_atom": 0.29, "mean_states_per_eV_per_atom_in_ranges_from_the_fermi_level": {"−1.5 to 0 eV": 0.43, "−0.3 to 0 eV": 0.26, "0 to 0.3 eV": 0.4, "0 to 1.5 eV": 0.34}, "shares_at_the_fermi_level_percent": {"Y 4d": 35, "Ga 4p": 34, "Au 5d": 6, "Ga 4s": 3, "the rest": 23}, "states_at_the_fermi_level_per_eV_per_atom_of_its_element": {"Y 4d": 0.4, "Au 5d": 0.068, "Ga 4s": 0.031, "Ga 4p": 0.39}}, "structure": {"cell": {"a": 6.879}, "sites": [["Y", "4a", 0, 0, 0], ["Mg", "4b", 0.5, 0.5, 0.5], ["Au", "4c", 0.25, 0.25, 0.25], ["Ga", "4d", 0.75, 0.75, 0.75]], "relaxed_in": "r²SCAN", "starting_structure": "a calculated one from the Alexandria database"}, "ground_state": {"method": "r²SCAN", "program": "our DFT code", "energy_above_hull_meV_per_atom": 71, "magnetic_order": "none"}, "notes_on_the_results": {"notes": ["Within 1.5 eV of the Fermi level the density of states, per eV and atom and averaged over about 0.1 eV, is highest (0.70) at the lower end of that range. Within 1.5 eV of the Fermi level it is lowest (0.20) at +0.50 eV."]}, "run_times": {"this_property": ["Our DFT code, r²SCAN single point with density of states (4 atoms, 9×9×9 k-mesh, 17×17×17 k-mesh for the density of states): 31 s on 4 vCPUs (Intel Xeon)."]}}